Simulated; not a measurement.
{"formula": "Ba4PtAg2", "space_group": "C2/m", "property": "Bader charges", "method": {"name": "r²SCAN, with Bader's analysis of the density", "program": "our DFT code", "known_error": "In our tests on over 100 crystals, our DFT code's and VASP's mean charges of an element differed by 0.01 e in the median, and by about 0.3 e at most, in perchlorates, where our DFT code's match a calculation with all the electrons."}, "notes": ["A Bader charge is not an oxidation state: in a salt it's usually smaller, and in an alloy it also counts how the atoms share the space.", "Our own script averages the atoms' charges, and gives any maximum of the density on a bond between two like atoms of a non-metal or metalloid to those atoms.", "Electrons between the atoms, as in an electride, count as an atom's unless the density has a maximum there.", "The values leave out spin–orbit coupling."], "values": {"mean_charges_e": {"Ba": 0.95, "Pt": -1.78, "Ag": -1.02}, "mean_basin_volumes_Å3": {"Ba": 39.5, "Pt": 44.2, "Ag": 39.0}}, "structure": {"cell": {"a": 16.989, "b": 4.776, "c": 7.061, "beta": 102.16}, "sites": [["Ba", "4i", 0.1518, 0, 0.8142], ["Ba", "4i", 0.4183, 0, 0.7361], ["Pt", "2a", 0, 0, 0], ["Ag", "4i", 0.2391, 0, 0.3843]], "relaxed_in": "r²SCAN", "starting_structure": "a calculated one from the Alexandria database"}, "ground_state": {"method": "r²SCAN", "program": "our DFT code", "energy_above_hull_meV_per_atom": 26, "magnetic_order": "none"}, "run_times": {"this_property": ["Our DFT code, r²SCAN single point with Bader charges (7 atoms, 336 k-points): 14 s on 16 vCPUs (AMD EPYC)."]}}